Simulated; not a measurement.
{"formula": "Ba3(BO3)(PO4)", "space_group": "P6_3mc", "property": "second-order optical susceptibility", "method": {"name": "r²SCAN perturbation theory to third order, for the electrons at low frequency with the ions held", "program": "The DFT code, with our own scripts for the figures over directions", "known_error": "In our tests on 17 crystals with gaps over 1.5 eV in r²SCAN, a main entry was typically 15% from the one measured with infrared light and at worst 3 times it, in NaNO₂, and small entries were far rougher."}, "notes": ["The response has local fields but no excitons, and keeps r²SCAN's own gap, which is about 3.9 eV on its k-mesh, though a mesh can miss the band edges.", "d is half of χ⁽²⁾, in Voigt's notation with x along a and z along c. Symmetry, and Kleinman's at low frequency, gives the entries that aren't listed, and all change sign in the inverted crystal.", "A powder's d is Kurtz and Perry's root mean square over orientations, which ignores phase matching. The largest d is a size, without its sign.", "Miller's ratio is the powder's d over the cube of the mean linear susceptibility.", "The remaining notes are on the crystal's structure and ground state.", "The gap in r²SCAN is typically 20 to 30% too narrow, by our tests."], "structure": {"cell": {"a": 5.521, "c": 14.723}, "sites": [["Ba", "2a", 0, 0, 0], ["Ba", "2b", "1/3", "2/3", 0.1213], ["Ba", "2b", "1/3", "2/3", 0.8374], ["B", "2b", "1/3", "2/3", 0.4787], ["P", "2a", 0, 0, 0.2231], ["O", "2a", 0, 0, 0.3276], ["O", "6c", 0.1511, 0.8489, 0.6866], ["O", "6c", 0.4786, 0.5214, 0.478]], "relaxed_in": "r²SCAN", "starting_structure": "a calculated one from the Materials Project"}, "values": {"powder_d_pm_per_V": 0.63, "largest_d_with_pump_and_harmonic_polarised_alike_pm_per_V": 0.75, "light_polarised_for_that_d": "at θ = 45° from z, at any φ", "d_pm_per_V": {"d31": -0.53, "d33": -0.52}, "refractive_indices_for_light_polarised": {"across c": 1.739, "along c": 1.71}, "miller_ratio_pm_per_V": 0.079}, "ground_state": {"method": "r²SCAN", "program": "dft", "energy_above_hull_meV_per_atom": 29, "magnetic_order": "none"}, "run_times": {"this_property": ["r²SCAN DFPT Raman tensors and χ⁽²⁾ with their ground state (24 atoms, 18 k-points, 32-point k-mesh for the density and further k-points of its own for the field's response): 2.4 min on 16 vCPUs (AMD EPYC)."]}}